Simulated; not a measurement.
{"material": "Hf0.5Zr0.5O2 with Mg on 6.25% of the cation sites and Ta on 12.5% of the cation sites, stress-free", "wanted": "its permittivity, stiffness and piezoelectric constants", "series": ["Hf0.5Zr0.5O2 with n Mg on cation sites and 2n Ta on cation sites, in a cell of 32 formula units, stress-free: the number n changes", "Fluorite oxides with 2 Mg on cation sites and 4 Ta on cation sites, in a cell of 32 formula units, stress-free: the host changes", "Hf0.5Zr0.5O2 with 2 X on cation sites and 4 Ta on cation sites, in a cell of 32 formula units, stress-free: the element X changes"], "method": "Plane-wave PAW DFT in our DFT code, at 0 K, in a neutral periodic cell of 32 formula units, Hf13Zr13Ta4Mg2O64, with a smooth cutoff centred at 570 eV (510 in HSE06). Structures were searched with the learned potential PET-MAD, and relaxed on the forces of r²SCAN+rVV10. The cations are in one fixed quasi-random arrangement. The search for the tetragonal phase leans against forms in which Hf and Zr lose their eighth bond, so such a form can lie lower. The cell's edges are relaxed and its angles held, but for the monoclinic one. Values in r²SCAN, PBEsol, LDA and HSE06 are each relaxed again in that functional, on its own lattice. Gaps are between the last filled and the first empty level on four k-points that include Γ, after a search for lower electronic states. Optical permittivities and Born charges are by perturbation theory, on k-points that our DFT code refines. The ions' harmonic response, the stiffness and the Berry phases are by finite differences on the k-point (¼, ¼, ¼), and in HSE06 on those four points.", "definitions": "Permittivities are relative and at fixed strain, stiffnesses are at fixed field, and piezoelectric constants are the proper ones. All are those of one domain, with no part from moving walls, hopping defects or a change of phase. Axes 1, 2 and 3 are x, y and z, which lie along or near each cell's a, b and c. In the polar phase a is the long axis, and c points along the polarisation as counted from the fluorite structure. The tetragonal phase has a cell like the fluorite's, and its fourfold axis is that of its largest shift, which is usually a. d33f is along c, with the plane across it clamped. A mean is a third of the trace. The effective polar frequency is that at which one vibration with all the Born charges' strength would give the ions' part of the permittivity. The shifts are means along axis 3, for a field or a strain along it, and linearity is tested only there. Coordinations are Hoppe's effective ones.", "known_errors": ["Mean errors of r²SCAN+rVV10 against measurements at room temperature, with marks that were set beforehand: monoclinic and polar fluorites' static permittivity, 17% on 4 values (mark 25%); bulk yttria-stabilised zirconia's static permittivity, 21% on 4 values (mark 20%) and 44% on 1 change with doping, which misses; doped tetragonal and cubic films' static permittivity, 41% on 6 values (mark 25%), which misses; yttria-stabilised zirconia's optical permittivity, 9% on 1 value (mark 10%).", "For HfO2 and its alloys alone, the sizes were off by these amounts: static permittivity −31 to +145% (8 values).", "For ZrO2 and its alloys alone, the sizes were off by these amounts: static permittivity −11 to +27% (6 values); optical permittivity +9% (1 value).", "Laboratories differ by up to about half on these permittivities. Stiffnesses, piezoelectric constants, strained films and uncompensated vacancies weren't checked against measurements.", "Against denser k-meshes, in one or two doped cells, the semilocal permittivities, stiffnesses and e33 moved by 0.2% at most, and the shears' e by under 2%, but the one k-point splits tetragonal HfO2's two equal principal values by up to 6%.", "In 16 polar cells VASP, along our DFT code's patterns of shifts, differed on average by 2.9% in the ions' part of ε33, 3.7% in e33 and 0.6% in C33.", "In 3 doped hafnias, the standard deviation between two or three quasi-random arrangements was 0 to 2% in the monoclinic phase's mean static permittivity, 1 to 5% in the polar one's, 18 to 39% in the tetragonal one's and 7 to 43% in e33.", "In 5 doped zirconias, the standard deviation between two or three quasi-random arrangements was 0 to 1% in the monoclinic phase's mean static permittivity, 1 to 10% in the polar one's, 2 to 7% in the tetragonal one's and 3 to 32% in e33."], "doubts": ["Some of these results are doubtful; see the notes after them."], "phases": {"polar orthorhombic (Pca2₁)": {"mean_static_permittivity": {"r²SCAN+rVV10": 23.7, "r²SCAN": 24.7, "PBEsol": 25.0, "LDA": 23.5, "HSE06": 23.8}, "static_permittivity_11_22_33": {"r²SCAN+rVV10": [20.8, 25.6, 24.7], "r²SCAN": [21.3, 26.8, 25.9], "PBEsol": [22.0, 27.5, 25.5], "LDA": [20.8, 25.8, 23.8], "HSE06": [20.4, 25.8, 25.3]}, "mean_optical_permittivity": {"r²SCAN+rVV10": 4.91, "r²SCAN": 4.88, "PBEsol": 5.35, "LDA": 5.36, "HSE06": 4.56}, "e33_C_per_m2": {"r²SCAN+rVV10": -1.56, "r²SCAN": -1.5, "PBEsol": -1.46, "LDA": -1.6, "HSE06": -1.51}, "e31_C_per_m2": {"r²SCAN+rVV10": -2.05, "r²SCAN": -2.51, "PBEsol": -1.93, "LDA": -1.5, "HSE06": -2.62}, "e32_C_per_m2": {"r²SCAN+rVV10": -1.7, "r²SCAN": -1.75, "PBEsol": -1.62, "LDA": -1.54, "HSE06": -1.71}, "e15_C_per_m2": {"r²SCAN+rVV10": -0.28, "r²SCAN": -0.36, "PBEsol": -0.26, "LDA": -0.17, "HSE06": -0.4}, "e24_C_per_m2": {"r²SCAN+rVV10": 0.65, "r²SCAN": 0.64, "PBEsol": 0.7, "LDA": 0.72, "HSE06": 0.54}, "d33_pm_per_V": {"r²SCAN+rVV10": -2.3, "r²SCAN": -1.9, "PBEsol": -2.2, "LDA": -2.8, "HSE06": -1.9}, "d31_pm_per_V": {"r²SCAN+rVV10": -4.3, "r²SCAN": -6.6, "PBEsol": -4.1, "LDA": -2.1, "HSE06": -7.4}, "d32_pm_per_V": {"r²SCAN+rVV10": -2.1, "r²SCAN": -1.9, "PBEsol": -2.2, "LDA": -2.2, "HSE06": -1.5}, "d15_pm_per_V": {"r²SCAN+rVV10": -3.2, "r²SCAN": -4.6, "PBEsol": -3.2, "LDA": -1.9, "HSE06": -5.2}, "d24_pm_per_V": {"r²SCAN+rVV10": 7.5, "r²SCAN": 7.5, "PBEsol": 8.6, "LDA": 8.4, "HSE06": 6.2}, "d33f_pm_per_V": {"r²SCAN+rVV10": -4.1, "r²SCAN": -3.94, "PBEsol": -4.01, "LDA": -4.25, "HSE06": -3.88}, "C11_C22_C33_GPa": {"r²SCAN+rVV10": [357, 388, 380], "r²SCAN": [321, 384, 380], "PBEsol": [346, 371, 365], "LDA": [390, 390, 378], "HSE06": [311, 393, 388]}, "C23_C13_C12_GPa": {"r²SCAN+rVV10": [124, 98, 137], "r²SCAN": [122, 85, 122], "PBEsol": [121, 100, 135], "LDA": [130, 118, 156], "HSE06": [123, 79, 118]}, "C44_C55_C66_GPa": {"r²SCAN+rVV10": [88, 86, 125], "r²SCAN": [86, 78, 118], "PBEsol": [81, 80, 118], "LDA": [86, 90, 128], "HSE06": [88, 76, 118]}, "Hill_bulk_and_shear_moduli_GPa": {"r²SCAN+rVV10": [204, 109], "r²SCAN": [192, 104], "PBEsol": [199, 102], "LDA": [218, 109], "HSE06": [190, 105]}, "gap_eV": {"r²SCAN+rVV10": 3.95, "r²SCAN": 3.98, "PBEsol": 3.48, "LDA": 3.44, "HSE06": 5.16}, "lattice_constants_A": {"r²SCAN+rVV10": [5.236, 5.008, 5.044], "r²SCAN": [5.256, 5.02, 5.059], "PBEsol": [5.229, 5.005, 5.039], "LDA": [5.182, 4.967, 4.995], "HSE06": [5.248, 5.015, 5.054]}, "what_explains_them_in_r²SCAN+rVV10": {"volume_per_cation_site_A3": 33.06, "density_g_per_cm3": 8.322, "by_element": {"Ta": {"coordination": 6.5, "bond_A": 2.041, "bader_charge_e": 3.03, "mean_born_charge_e": 6.18, "shift_against_O_pm_per_MV_per_cm": 0.72, "shift_against_O_pm_per_percent_of_strain": -0.97}, "Hf": {"coordination": 6.7, "bond_A": 2.127, "bader_charge_e": 2.73, "mean_born_charge_e": 5.26, "shift_against_O_pm_per_MV_per_cm": 0.76, "shift_against_O_pm_per_percent_of_strain": -1.07}, "Zr": {"coordination": 6.6, "bond_A": 2.137, "bader_charge_e": 2.69, "mean_born_charge_e": 5.33, "shift_against_O_pm_per_MV_per_cm": 0.84, "shift_against_O_pm_per_percent_of_strain": -1.12}, "Mg": {"coordination": 6.1, "bond_A": 2.146, "bader_charge_e": 1.78, "mean_born_charge_e": 2.39, "shift_against_O_pm_per_MV_per_cm": 0.99, "shift_against_O_pm_per_percent_of_strain": -1.46}, "O": {"coordination": 3.3, "bond_A": 2.118, "bader_charge_e": -1.35, "mean_born_charge_e": -2.61}}, "largest_shear_stress_that_the_held_shape_leaves_GPa": 0.3, "anions'_mean_polar_shift_A": 0.276, "effective_polar_frequency_per_cm": 304, "ions'_part_of_the_permittivity_33": {"linear": 19.9, "between fields of ±1 MV/cm": 19.9}, "with_the_ions_clamped": {"e33_C_per_m2": 0.61, "C33_GPa": 444}, "ions'_part_of_e33_C_per_m2": {"linear": -2.16, "between strains of ±0.5%": -2.17}}}, "tetragonal (P4₂/nmc)": {"mean_static_permittivity": {"r²SCAN+rVV10": 44.4, "r²SCAN": 60.8, "PBEsol": 45.8, "LDA": 40.1, "HSE06": 58.3}, "static_permittivity's_principal_values": {"r²SCAN+rVV10": [19.2, 47.3, 66.8], "r²SCAN": [19.5, 54.3, 108.7], "PBEsol": [20.7, 48.9, 68.0], "LDA": [20.4, 45.6, 54.3], "HSE06": [19.5, 52.9, 102.6]}, "mean_optical_permittivity": {"r²SCAN+rVV10": 4.92, "r²SCAN": 4.89, "PBEsol": 5.36, "LDA": 5.38, "HSE06": 4.57}, "Hill_bulk_and_shear_moduli_GPa": {"r²SCAN+rVV10": [202, 65]}, "gap_eV": {"r²SCAN+rVV10": 4.04, "r²SCAN": 4.08, "PBEsol": 3.56, "LDA": 3.52, "HSE06": 5.26}, "lattice_constants_A": {"r²SCAN+rVV10": [5.186, 5.042, 5.057], "r²SCAN": [5.21, 5.052, 5.068], "PBEsol": [5.173, 5.037, 5.054], "LDA": [5.112, 4.999, 5.015], "HSE06": [5.2, 5.043, 5.062]}, "share_of_Hf_and_Zr_with_eight_bonds_of_those_that_vacancies_allow": {"r²SCAN+rVV10": 0.69, "r²SCAN": 0.65, "PBEsol": 0.65, "LDA": 0.73, "HSE06": 0.65}, "what_explains_them_in_r²SCAN+rVV10": {"volume_per_cation_site_A3": 33.05, "density_g_per_cm3": 8.325, "by_element": {"Ta": {"coordination": 6.2, "bond_A": 2.021, "bader_charge_e": 3.04, "mean_born_charge_e": 6.25, "shift_against_O_pm_per_MV_per_cm": 1.79}, "Hf": {"coordination": 6.3, "bond_A": 2.118, "bader_charge_e": 2.73, "mean_born_charge_e": 5.26, "shift_against_O_pm_per_MV_per_cm": 1.97}, "Zr": {"coordination": 6.7, "bond_A": 2.148, "bader_charge_e": 2.7, "mean_born_charge_e": 5.37, "shift_against_O_pm_per_MV_per_cm": 1.75}, "Mg": {"coordination": 4.8, "bond_A": 2.059, "bader_charge_e": 1.77, "mean_born_charge_e": 2.33, "shift_against_O_pm_per_MV_per_cm": 2.46}, "O": {"coordination": 3.2, "bond_A": 2.113, "bader_charge_e": -1.35, "mean_born_charge_e": -2.62}}, "largest_shear_stress_that_the_held_shape_leaves_GPa": 0.7, "anions'_mean_tetragonal_shift_along_a_b_c_A": [0.31, 0.0, 0.01], "effective_polar_frequency_per_cm": 210, "ions'_part_of_the_permittivity_33": {"linear": 44.6, "between fields of ±1 MV/cm": 45.2}}}, "monoclinic (P2₁/c)": {"mean_static_permittivity": {"r²SCAN+rVV10": 19.1, "r²SCAN": 19.5, "PBEsol": 20.0, "LDA": 19.0, "HSE06": 18.8}, "static_permittivity's_principal_values": {"r²SCAN+rVV10": [15.7, 19.9, 21.8], "r²SCAN": [16.1, 20.2, 22.3], "PBEsol": [16.5, 20.7, 23.0], "LDA": [15.6, 19.7, 21.8], "HSE06": [15.8, 19.4, 21.3]}, "mean_optical_permittivity": {"r²SCAN+rVV10": 4.75, "r²SCAN": 4.72, "PBEsol": 5.15, "LDA": 5.17, "HSE06": 4.4}, "Hill_bulk_and_shear_moduli_GPa": {"r²SCAN+rVV10": [178, 95]}, "gap_eV": {"r²SCAN+rVV10": 4.03, "r²SCAN": 4.02, "PBEsol": 3.49, "LDA": 3.48, "HSE06": 5.15}, "lattice_constants_A": {"r²SCAN+rVV10": [5.257, 5.08, 5.177], "r²SCAN": [5.293, 5.103, 5.173], "PBEsol": [5.267, 5.087, 5.164], "LDA": [5.208, 5.038, 5.133], "HSE06": [5.292, 5.108, 5.159]}, "what_explains_them_in_r²SCAN+rVV10": {"angles_deg": [90.0, 90.0, 99.2], "volume_per_cation_site_A3": 34.11, "density_g_per_cm3": 8.066, "by_element": {"Ta": {"coordination": 6.3, "bond_A": 2.032, "bader_charge_e": 3.02, "mean_born_charge_e": 6.12, "shift_against_O_pm_per_MV_per_cm": 0.54}, "Hf": {"coordination": 6.7, "bond_A": 2.123, "bader_charge_e": 2.72, "mean_born_charge_e": 5.18, "shift_against_O_pm_per_MV_per_cm": 0.51}, "Zr": {"coordination": 6.7, "bond_A": 2.134, "bader_charge_e": 2.68, "mean_born_charge_e": 5.28, "shift_against_O_pm_per_MV_per_cm": 0.56}, "Mg": {"coordination": 6.4, "bond_A": 2.153, "bader_charge_e": 1.78, "mean_born_charge_e": 2.4, "shift_against_O_pm_per_MV_per_cm": 0.74}, "O": {"coordination": 3.4, "bond_A": 2.117, "bader_charge_e": -1.34, "mean_born_charge_e": -2.58}}, "largest_shear_stress_that_the_held_shape_leaves_GPa": 0.2, "effective_polar_frequency_per_cm": 344, "ions'_part_of_the_permittivity_33": {"linear": 15.2, "between fields of ±1 MV/cm": 15.2}}}}, "changes": {"from": "Hf0.5Zr0.5O2, stress-free", "the polar phase's mean static permittivity": {"r²SCAN+rVV10": 0.8, "r²SCAN": 1.1, "PBEsol": 0.8, "LDA": 0.8, "HSE06": 1.1, "methods_agree_on_the_sign": "yes"}, "the polar phase's e33, in C/m²": {"r²SCAN+rVV10": -0.04, "r²SCAN": -0.13, "PBEsol": -0.02, "LDA": 0.01, "HSE06": -0.16, "methods_agree_on_the_sign": "too close to tell"}, "the polar phase's d33 with its plane clamped, in pm/V": {"r²SCAN+rVV10": -0.22, "r²SCAN": -0.46, "PBEsol": -0.19, "LDA": -0.09, "HSE06": -0.56, "methods_agree_on_the_sign": "yes"}, "the tetragonal phase's mean static permittivity": {"r²SCAN+rVV10": -15.8, "r²SCAN": -16.5, "PBEsol": -17.6, "LDA": -6.1, "HSE06": -4.6, "methods_agree_on_the_sign": "yes"}, "the monoclinic phase's mean static permittivity": {"r²SCAN+rVV10": 0.6, "r²SCAN": 0.7, "PBEsol": 0.6, "LDA": 0.5, "HSE06": 0.7, "methods_agree_on_the_sign": "yes"}}, "r²SCAN+rVV10_structure_of_the_polar_phase": {"cell_A": [[10.471, 0.0, 0.0], [0.0, 10.017, 0.0], [0.0, 0.0, 10.087]], "fractional_positions": {"Ta": "0.9817 0.9904 0.9981; 0.4846 0.4914 0.5043; 0.5198 0.2574 0.2498; 0.2695 0.4949 0.7544", "Hf": "0.9825 0.9927 0.5008; 0.0188 0.7593 0.2510; 0.9808 0.4933 0.5043; 0.0135 0.2629 0.7526; 0.7347 0.7584 0.4997; 0.7348 0.2634 0.5070; 0.5179 0.7592 0.2534; 0.4854 0.4930 0.9954; 0.5188 0.2598 0.7498; 0.2668 0.9923 0.2506; 0.2360 0.7594 0.0040; 0.2361 0.7628 0.5043; 0.2350 0.2545 0.9982", "Zr": "0.0098 0.7554 0.7491; 0.9820 0.4926 0.9977; 0.0145 0.2610 0.2541; 0.7600 0.9881 0.7509; 0.7648 0.9909 0.2466; 0.7241 0.7468 0.9834; 0.7681 0.4955 0.2509; 0.7368 0.2642 0.9959; 0.4857 0.9859 0.9983; 0.4867 0.9851 0.5099; 0.2667 0.9897 0.7526; 0.2662 0.4917 0.2508; 0.2331 0.2582 0.5024", "Mg": "0.7662 0.4998 0.7397; 0.5187 0.7499 0.7415", "O": "0.8662 0.8583 0.8778; 0.8823 0.8561 0.6241; 0.8672 0.8543 0.3732; 0.8949 0.8655 0.1238; 0.9330 0.5922 0.8232; 0.8190 0.5936 0.5616; 0.9400 0.5889 0.3182; 0.8185 0.5911 0.0741; 0.8760 0.3485 0.8790; 0.8824 0.3541 0.6255; 0.8650 0.3570 0.3775; 0.8845 0.3545 0.1273; 0.9381 0.0852 0.8244; 0.8158 0.0906 0.5668; 0.9329 0.0903 0.3191; 0.8179 0.0855 0.0600; 0.6169 0.9015 0.8742; 0.6328 0.8886 0.6232; 0.6170 0.8998 0.3735; 0.6332 0.8890 0.1250; 0.6736 0.6533 0.8235; 0.5618 0.6519 0.5517; 0.6861 0.6643 0.3173; 0.5619 0.6548 0.0780; 0.6090 0.3849 0.8810; 0.6252 0.4023 0.6209; 0.6076 0.3936 0.3767; 0.6340 0.3926 0.1302; 0.6863 0.1631 0.8155; 0.5687 0.1603 0.5714; 0.6833 0.1693 0.3151; 0.5667 0.1584 0.0824; 0.3574 0.8617 0.8825; 0.3801 0.8506 0.6285; 0.3691 0.8605 0.3772; 0.3819 0.8516 0.1294; 0.4245 0.5838 0.8149; 0.3164 0.5823 0.5706; 0.4361 0.5870 0.3295; 0.3152 0.5856 0.0692; 0.3591 0.3572 0.8720; 0.3841 0.3617 0.6266; 0.3728 0.3529 0.3757; 0.3923 0.3506 0.1263; 0.4329 0.0954 0.8228; 0.3195 0.0914 0.5705; 0.4374 0.1003 0.3152; 0.3150 0.0897 0.0721; 0.1083 0.8908 0.8810; 0.1318 0.8980 0.6262; 0.1187 0.8961 0.3765; 0.1341 0.9000 0.1240; 0.1872 0.6557 0.8145; 0.0702 0.6618 0.5672; 0.1905 0.6648 0.3177; 0.0692 0.6608 0.0718; 0.1240 0.4024 0.8724; 0.1369 0.3989 0.6304; 0.1176 0.3972 0.3778; 0.1369 0.3852 0.1248; 0.1815 0.1614 0.8204; 0.0651 0.1629 0.5690; 0.1845 0.1610 0.3192; 0.0619 0.1505 0.0634"}}, "notes_on_the_results": {"doubts": ["In every method the tetragonal cell has distorted with the cell's own period, and only 65 to 73% of the Hf and Zr that could have eight bonds keep them. That can halve its permittivity."]}, "run_times": ["one phase's search with PET-MAD, and its r²SCAN+rVV10 relaxations in our DFT code, 6 runs (96 atoms): 202 to 600 s each on 8 vCPUs (AMD EPYC, Intel Xeon).", "r²SCAN+rVV10 relaxations and responses to fields and strains, for 3 phases, in our DFT code (96 atoms): 4,588 s on 16 vCPUs (AMD EPYC).", "the phases relaxed again in r²SCAN, in our DFT code, with steps from PET-MAD (96 atoms): 223 s on 8 vCPUs (Intel Xeon).", "r²SCAN relaxations and responses to fields and strains, for 3 phases, in our DFT code (96 atoms): 2,487 s on 16 vCPUs (AMD EPYC).", "the phases relaxed again in PBEsol, in our DFT code, with steps from PET-MAD (96 atoms): 201 s on 8 vCPUs (Intel Xeon).", "PBEsol relaxations and responses to fields and strains, for 3 phases, in our DFT code (96 atoms): 1,309 s on 16 vCPUs (AMD EPYC).", "the phases relaxed again in LDA, in our DFT code, with steps from PET-MAD (96 atoms): 260 s on 8 vCPUs (Intel Xeon).", "LDA relaxations and responses to fields and strains, for 3 phases, in our DFT code (96 atoms): 1,375 s on 16 vCPUs (Intel Xeon).", "HSE06 relaxations and responses to fields and strains, for 3 phases, in our DFT code (96 atoms): 515 s on one H100."]}